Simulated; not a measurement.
{"formula": "SnP3O9", "space_group": "P312", "property": "piezoelectric response", "method": {"name": "r²SCAN, from the Berry phases and stresses of strained cells, the Born charges and the vibrations at Γ, at 0 K", "program": "dft", "known_error": "In our tests of r²SCAN on three crystals like wurtzite, d₃₃ was 2 to 20% from the measured one, and a soft crystal's coefficients, or those whose electrons' and atoms' parts largely cancel, can be much further off."}, "notes": ["The coefficients are the independent ones of one domain, in Voigt's notation, with x along a and y in the plane of a and b. e is for a held strain, and d for a free crystal. Both change sign in the inverted crystal.", "The values leave out spin–orbit coupling.", "The remaining notes are on the crystal's structure and ground state.", "The gap in r²SCAN is typically 20 to 30% too narrow, by our tests."], "caution": "Some of these results are doubtful; see the notes after them.", "values": {"largest_longitudinal_e_C_per_m2": null, "largest_longitudinal_d_pC_per_N": null, "largest_shear_d_pC_per_N": null, "size_of_hydrostatic_d_pC_per_N": null, "largest_longitudinal_g_mV_m_per_N": null, "largest_thickness_coupling_k2_percent": null, "largest_shear_thickness_coupling_k2_percent": null, "largest_clamped_film_e31f_C_per_m2": null, "largest_harvesting_figure_GPa": null, "e_C_per_m2": null, "d_pC_per_N": null}, "structure": {"cell": {"a": 6.854, "c": 10.44}, "sites": [["Sn", "1a", 0, 0, 0], ["Sn", "1b", 0, 0, 0.5], ["P", "6l", 0.1238, 0.3957, 0.2786], ["O", "6l", 0.0542, 0.3056, 0.1485], ["O", "6l", 0.102, 0.4881, 0.6963], ["O", "6l", 0.2443, 0.0014, 0.39]], "relaxed_in": "r²SCAN", "starting_structure": "a calculated one from the Materials Project"}, "ground_state": {"method": "r²SCAN", "program": "dft", "energy_above_hull_meV_per_atom": 34, "magnetic_order": "none"}, "notes_on_the_results": {"notes": ["No reliable coefficients were found. With the atoms free, the lowest eigenvalue of the elastic constants, which counts a shear's constant twice, is −920.8 GPa. That rests on the vibration at 6 cm⁻¹, a small error in which would change it greatly, so the calculation can't tell whether the crystal is mechanically stable. The lowest eigenvalue belongs to a strain in the proportions ε₄ = 1, ε₆ = −0.3, with x along a and y in the plane of a and b. What the strained cells gave in r²SCAN follows. Those numbers are for a cell that is held in this shape, and don't count as results. Elastic constants, with the atoms free and no field: C₁₁ = 4.4, C₁₂ = 64.1, C₁₃ = 22.9, C₃₃ = 55.8, C₄₄ = −417 and C₁₅ = −137 GPa. Piezoelectric stress coefficients, with x along a and y in the plane of a and b: e₁₄ = 0.04 and e₂₂ = −0.25 C/m².", "The lowest vibration at Γ, at 6 cm⁻¹, is too near zero to tell whether the crystal would distort.", "The remaining notes are on the crystal's structure and ground state.", "Learned potentials relaxed some other structures of this formula and put them higher, and DFT didn't calculate them, so one may still be lower."]}, "run_times": {"this_property": ["r²SCAN DFPT Γ-point phonons, permittivity and Born charges with their ground state (26 atoms, 24 k-points, further k-points of its own for the field's response): 52 s on 16 vCPUs (AMD EPYC).", "r²SCAN single point with Berry-phase polarisation, 3 runs (26 atoms, 48 k-points): 18 to 87 s each on 4 vCPUs (Intel Xeon), summing to 2.3 min.", "r²SCAN single point with Berry-phase polarisation, 2 runs (26 atoms, 48 k-points): 9 to 17 s each on 16 vCPUs.", "Together these used 30 vCPU-minutes."]}}